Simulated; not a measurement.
{"formula": "Sn2VF6", "space_group": "C2/m", "property": "Bader charges", "method": {"name": "r²SCAN+U+rVV10 (U = 1 eV on V), with Bader's analysis of the density", "program": "our DFT code", "known_error": "In our tests on over 100 crystals, our DFT code's and VASP's mean charges of an element differed by 0.01 e in the median, and by about 0.3 e at most, in perchlorates, where our DFT code's match a calculation with all the electrons."}, "notes": ["A Bader charge is not an oxidation state: in a salt it's usually smaller, and in an alloy it also counts how the atoms share the space.", "Our own script averages the atoms' charges, and gives any maximum of the density on a bond between two like atoms of a non-metal or metalloid to those atoms.", "The values leave out spin–orbit coupling.", "The remaining notes are on the crystal's structure and ground state.", "In our tests on five chlorides and bromides, the gap in r²SCAN with a U was up to 1.5 eV too narrow. We have tested no fluoride, whose gap may be several eV too narrow.", "r²SCAN+U+rVV10 can choose the wrong magnetic order, or give one to a crystal that really has none."], "caution": "The crystal's structure or ground state is in some doubt; see the notes after the results.", "structure": {"cell": {"a": 9.569, "b": 3.455, "c": 8.131, "beta": 102.05}, "sites": [["Sn", "4i", 0.2104, 0, 0.6936], ["V", "2a", 0, 0, 0], ["F", "4i", 0.1334, 0, 0.2354], ["F", "4i", 0.3514, 0, 0.5163], ["F", "4i", 0.3787, 0, 0.0309]], "relaxed_in": "r²SCAN+U+rVV10 (U = 1 eV on V)", "starting_structure": "a calculated one from the Alexandria database"}, "values": {"mean_charges_e": {"Sn": 1.61, "V": 1.62, "F": -0.81}, "mean_basin_volumes_Å3": {"Sn": 20.4, "V": 10.8, "F": 13.3}}, "ground_state": {"method": "r²SCAN+U+rVV10", "program": "our DFT code", "energy_above_hull_meV_per_atom": 105, "magnetic_order": "antiferromagnetic", "kind_of_order_is_decided_in_this_method": false}, "notes_on_the_results": {"notes": ["The remaining notes are on the crystal's structure and ground state.", "The magnetic order is undecided, since the lowest states are too close to rank with confidence.", "The gap depends on the order: in r²SCAN+U+rVV10 and on the same k-points, another state, with a net moment of 3.0 μB per formula unit, has a gap that is 0.12 eV narrower."]}, "run_times": {"this_property": ["Our DFT code, r²SCAN+U+rVV10 single point with Bader charges (18 atoms, 200 k-points, spin-polarised): 36 s on 16 vCPUs (AMD EPYC)."]}}